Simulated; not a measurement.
{"formula": "In3AlAs4", "space_group": "P-43m", "property": "a dopant's or impurity's charge states, levels and formation energy", "of": {"defect": "Nb on Al's site"}, "series": ["Guests on Al's site in In3AlAs4 (P-43m)", "Nb on Al's site in different crystals"], "results": {"r²SCAN+rVV10": {"method": {"name": "r²SCAN+rVV10 supercell at one k-point, searched from several starting structures in PBEsol, corrected for its size, and set against HSE06's band edges, with the energies of the states that are stable or nearly so from a larger supercell of 96 atoms at four k-points", "program": "VASP 6.6.1 for the supercells and the alignment of the band edges, and our DFT code for the host's permittivities, gap in HSE06 and competing phases, with our own scripts for the search, the relaxations and the size correction", "known_error": "As it's run here, against 33 measured levels of 4d and 5d metals on a site (21 in Si or Ge), this method was 0.18 eV off on average, or 14% of the gap (35% at worst), and mostly too high, where guessing mid-gap is 26% off. Any that it didn't find in the gap (5) count as at its edge. That passed our mark. The tests of the method as it's run here weren't blind: the calculation, and our rules for which values count, were refined after results on those cases had been seen, though nothing was fitted to them. Formation energies were checked only for 8 interstitial 3d metals in Si, and were 0.43 eV (16%) from measured ones on average, and mostly too low.", "formation_energies": "They are VASP's, all shifted by under 0.01 eV, which is our DFT code's difference from it on single points at a charge of +1, each with its own elements. That is because VASP's PAW files here are lighter."}, "values": {"host_band_gap_in_HSE06_eV": 1.04, "stable_charges": [2, 1, 0], "transition_levels": [{"charges": "+2/+1", "above_valence_band_eV": 0.3, "below_conduction_band_eV": 0.74}, {"charges": "+1/0", "above_valence_band_eV": 0.57, "below_conduction_band_eV": 0.47}], "formation_energy_with_fermi_level_at_valence_band_top_eV": {"+2": 1.37, "+1": 1.67, "0": 2.24, "-1": 4.07}, "formation_energy_with_fermi_level_in_mid_gap_eV": 2.19, "growth_for_these_energies": {"favours_the_defect": "most", "chemical_potentials_from_elements_at_0_K_eV": {"Nb": -0.91, "Al": -0.49}, "in_equilibrium_with": ["the phases into which the crystal would decompose, in its place", "solid AlAs from the Materials Project", "solid NbAs from the Materials Project"]}, "unpaired_electrons": {"+2": 0, "+1": 1, "0": 2}, "capture_of_a_carrier": {"check_of_the_relaxation_energy": {"method": "r²SCAN+rVV10 in VASP, on its own structures, corrected for each cell's size", "in_the_first_supercell_at_one_k_point_eV": 0.12, "in_96_atoms_with_four_k_points_eV": 0.11}, "charge_before": 0, "captures": "hole", "zero_phonon_line_eV": 0.57, "relaxation_energy_eV": 0.12, "mean_phonon_energy_meV": null, "huang_rhys_factor": null, "classical_barrier_to_nonradiative_capture_eV": null, "emission_peak_if_radiative_eV": 0.45, "emission_width_at_300_K_eV": 0.18}}, "bader_charges": {"method": "Bader's partition of r²SCAN+rVV10's density in our DFT code, on VASP's structures and spins, in units of e. They are usually much smaller than formal charges.", "by_the_cell's_charge": {"+2": {"guest": 1.48, "atom_that_it_replaces": 2.08, "nearest_neighbours": [{"element": "As", "count": 4, "mean_charge": -0.9, "in_the_perfect_crystal": -1.15}]}, "+1": {"guest": 1.39, "atom_that_it_replaces": 2.08, "nearest_neighbours": [{"element": "As", "count": 4, "mean_charge": -0.92, "in_the_perfect_crystal": -1.15}]}, "0": {"guest": 1.25, "atom_that_it_replaces": 2.08, "nearest_neighbours": [{"element": "As", "count": 4, "mean_charge": -0.94, "in_the_perfect_crystal": -1.15}]}}}, "second_code": {"method": "Our DFT code repeated the stable states in r²SCAN+rVV10 as single points on VASP's structures and spins, with its own PAW files and its own energies of the elements. It then searched each for a lower electronic state, with the spin free and the atoms held. The structures, the band edges, any change in a larger supercell and any hydrogen-like estimate are taken from the first calculation, so those aren't checked.", "levels_above_valence_band": {"(+2/+1)": {"VASP_eV": 0.3, "dft_eV": 0.3, "difference_as_percent_of_the_gap": 0.4}, "(+1/0)": {"VASP_eV": 0.57, "dft_eV": 0.57, "difference_as_percent_of_the_gap": -0.1}}, "formation_energy_from_the_elements_in_mid_gap": {"VASP_eV": 1.76, "dft_eV": 1.77, "difference_as_percent": 0.1}, "search_by_charge": {"+2": "It found no state more than 0.05 eV lower.", "+1": "It found no state more than 0.05 eV lower.", "0": "It found no state more than 0.05 eV lower."}}, "g0w0": {"method": "Our DFT code ran G₀W₀ from r²SCAN, without spin–orbit coupling, on the host's own cell, with a k-mesh of 3×3×3, and on the defect's closed shells, with the supercell's 48 sites and one k-point. A closed shell's quasiparticle gives the level with the atoms held, and our own code corrects that for the cell's size, taking its charge as a point. VASP's energy of the relaxation that follows is added where an electron leaves, and subtracted where one arrives. A level that takes several electrons at once is the mean of its steps. These levels weren't converged in the cell's size or checked against measurements, and a d or f level can depend strongly on the functional from which G₀W₀ starts.", "host's_gap_eV": 1.07, "levels": {"(+2/+1)": {"r²SCAN+rVV10's_level_as_percent_of_HSE06's_gap": 29, "G₀W₀'s_level_above_its_valence_band_eV": 0.45, "as_percent_of_its_gap": 42, "steps": [{"from_charge": 2, "to_charge": 1, "G₀W₀'s_level_with_the_atoms_held_eV": 0.48, "r²SCAN+rVV10's_relaxation_energy_eV": 0.11, "change_in_a_larger_supercell_eV": 0.08}]}}}}, "HSE06": {"method": {"name": "HSE06 supercell at one k-point, with the atoms relaxed from where r²SCAN+rVV10 left them after a search in PBEsol, and corrected for its size, with r²SCAN+rVV10's changes of energy in a larger supercell of 96 atoms at four k-points", "program": "Our DFT code, after the semilocal runs in VASP 6.6.1, with our own scripts for the search, the relaxations and the size correction", "known_error": "As it's run here, against 33 measured levels of 4d and 5d metals on a site (21 in Si or Ge), this method was 0.12 eV off on average, or 10% of the gap (32% at worst), and mostly too high, where guessing mid-gap is 26% off. Any that it didn't find in the gap (6) count as at its edge. That passed our mark. The tests of the method as it's run here weren't blind: the calculation, and our rules for which values count, were refined after results on those cases had been seen, though nothing was fitted to them."}, "values": {"host_band_gap_eV": 1.04, "stable_charges": [2, 1, 0], "transition_levels": [{"charges": "+2/+1", "above_valence_band_eV": 0.19, "below_conduction_band_eV": 0.85}, {"charges": "+1/0", "above_valence_band_eV": 0.5, "below_conduction_band_eV": 0.53}], "capture_of_a_carrier": {"check_of_the_relaxation_energy": {"method": "r²SCAN+rVV10 in VASP, on its own structures, corrected for each cell's size", "in_the_first_supercell_at_one_k_point_eV": 0.1, "in_96_atoms_with_four_k_points_eV": 0.11}, "charge_before": 1, "captures": "electron", "zero_phonon_line_eV": 0.53, "relaxation_energy_eV": 0.12, "mean_phonon_energy_meV": 25, "huang_rhys_factor": 4.7, "classical_barrier_to_nonradiative_capture_eV": 0.37, "emission_peak_if_radiative_eV": 0.42, "emission_width_at_300_K_eV": 0.19}}}, "DD-RSH-CAM": {"method": {"name": "DD-RSH-CAM supercell at one k-point, with the atoms relaxed from where r²SCAN+rVV10 left them after a search in PBEsol, and corrected for its size, with r²SCAN+rVV10's changes of energy in a larger supercell of 96 atoms at four k-points", "program": "Our DFT code, after the semilocal runs in VASP 6.6.1, with our own scripts for the search, the relaxations and the size correction", "known_error": "As it's run here, against 31 measured levels of 4d and 5d metals on a site (21 in Si or Ge), this method was 0.17 eV off on average, or 13% of the gap (32% at worst), and mostly too high, where guessing mid-gap is 25% off. Any that it didn't find in the gap (6) count as at its edge. That passed our mark. It gave no value for 2 more. The tests of the method as it's run here weren't blind: the calculation, and our rules for which values count, were refined after results on those cases had been seen, though nothing was fitted to them."}, "values": {"host_band_gap_eV": 1.15, "stable_charges": [2, 1, 0], "transition_levels": [{"charges": "+2/+1", "above_valence_band_eV": 0.2, "below_conduction_band_eV": 0.96}, {"charges": "+1/0", "above_valence_band_eV": 0.49, "below_conduction_band_eV": 0.67}]}}}, "formation_energy_from_the_elements_in_mid_gap": {"about": "The guest comes from its element at 0 K, and any atom that it replaces returns to its own, so no compound limits their chemical potentials. The Fermi level is in the middle of HSE06's gap, and each method has its own lowest charge there. The elements have r²SCAN's structures and magnetic orders in each method, but for weak moments and moves worth under 0.05 eV, and any change that r²SCAN found in a larger supercell is added in each. Unless it's noted otherwise, the r²SCAN and rev-vdW-DF2 values are VASP's, shifted by our DFT code's difference from it on single points in r²SCAN. The HSE06 value comes from the same code and supercells as its levels, with no dispersion forces. The rev-vdW-DF2 value comes from single points in VASP on r²SCAN's structures and spins, at each charge within 0.5 eV of the lowest in r²SCAN. HSE06's and rev-vdW-DF2's formation energies haven't been checked against measurements. The charge in mid-gap is +1 in r²SCAN+rVV10, 0 in HSE06, +1 in rev-vdW-DF2. HSE06's value rests on elemental Nb, and a hybrid is poorly suited to a metal with partly filled d bands.", "r²SCAN+rVV10": {"program": "VASP, shifted towards our DFT code", "charge": 1, "energy_eV": 1.77}, "HSE06": {"program": "our DFT code", "charge": 0, "energy_eV": 1.78, "by_charge_with_fermi_level_at_valence_band_top_eV": {"+2": 1.09, "+1": 1.28, "0": 1.78}}, "rev-vdW-DF2": {"program": "VASP, shifted towards our DFT code", "charge": 1, "energy_eV": 2.01}, "agreement": {"on_the_sign": "they agree", "spread_eV": 0.24, "spread_as_percent_of_the_mean_size": 13}}, "explaining_quantities": {"about": "These are for the first supercell, and the charges that came out stable, except those whose energy is only an estimate. Each functional relaxes from the last one's structure, and stops once it's predicted to gain under 8 meV more (16 in r²SCAN, after its first step), so distances may be a few hundredths of an Å off its own minimum, or still the last one's. One k-point can split bonds that should be equal, by as much as 6% for a soft centre in a narrow gap, and so a splitting of that size doesn't show a real distortion. A guest's move off its site may be false too. Orbitals are Kohn–Sham ones at the supercell's one k-point, which misses the band edges, and count from that functional's own valence-band top with no correction for the cell's charge, so they aren't transition levels. The nearest atoms needn't all be bonded.", "host_band_edges_on_r²SCAN+rVV10's_structure_with_the_mean_potentials_aligned": {"r²SCAN+rVV10": {"valence_band_top_eV": 0.0, "conduction_band_bottom_eV": 0.74}, "HSE06": {"valence_band_top_eV": -0.17, "conduction_band_bottom_eV": 0.87}}, "host_static_permittivity_in_r²SCAN_principal_values": [13.6, 13.6, 13.6], "r²SCAN+rVV10": {"moments_and_shares": "within VASP's atomic spheres", "nearest_atoms_of_the_replaced_atom_Å": {"As": [2.48, 2.48, 2.48, 2.48]}, "by_charge": {"+2": {"no_atom_moved_in_this_functional": true, "nearest_atoms_Å": {"As": [2.47, 2.48, 2.49, 2.49]}, "guest_off_its_site_Å": 0.02, "largest_move_of_a_host_atom_Å": 0.07, "the_cell's_moment_μB": 0, "highest_filled_orbital": {"eV": -0.59, "percent_on_the_guest": 2}, "lowest_empty_orbital": {"eV": 0.53, "percent_on_the_guest": 64}}, "+1": {"nearest_atoms_Å": {"As": [2.53, 2.53, 2.53, 2.53]}, "guest_off_its_site_Å": 0.01, "largest_move_of_a_host_atom_Å": 0.07, "the_cell's_moment_μB": 1, "moment_on_the_guest_μB": 0.73, "highest_filled_orbital": {"eV": 0.19, "percent_on_the_guest": 62}, "lowest_empty_orbital": {"eV": 0.63, "percent_on_the_guest": 66}}, "0": {"nearest_atoms_Å": {"As": [2.56, 2.56, 2.56, 2.56]}, "guest_off_its_site_Å": 0.01, "largest_move_of_a_host_atom_Å": 0.09, "the_cell's_moment_μB": 2, "moment_on_the_guest_μB": 1.32, "highest_filled_orbital": {"eV": 0.42, "percent_on_the_guest": 65}, "lowest_empty_orbital": {"eV": 1.65, "percent_on_the_guest": 45}}}}, "HSE06": {"moments_and_shares": "Hirshfeld's and Voronoi's, in our DFT code", "nearest_atoms_of_the_replaced_atom_Å": {"As": [2.48, 2.48, 2.48, 2.48]}, "by_charge": {"+2": {"nearest_atoms_Å": {"As": [2.48, 2.48, 2.49, 2.5]}, "guest_off_its_site_Å": 0.01, "largest_move_of_a_host_atom_Å": 0.08, "the_cell's_moment_μB": 0, "highest_filled_orbital": {"eV": -0.63, "percent_on_the_guest": 1}, "lowest_empty_orbital": {"eV": 0.92, "percent_on_the_guest": 51}}, "+1": {"no_atom_moved_in_this_functional": true, "nearest_atoms_Å": {"As": [2.53, 2.53, 2.53, 2.53]}, "guest_off_its_site_Å": 0.01, "largest_move_of_a_host_atom_Å": 0.07, "the_cell's_moment_μB": 1, "moment_on_the_guest_μB": 0.85, "highest_filled_orbital": {"eV": -0.06, "percent_on_the_guest": 42}, "lowest_empty_orbital": {"eV": 1.06, "percent_on_the_guest": 54}}, "0": {"no_atom_moved_in_this_functional": true, "nearest_atoms_Å": {"As": [2.56, 2.56, 2.56, 2.56]}, "guest_off_its_site_Å": 0.01, "largest_move_of_a_host_atom_Å": 0.09, "the_cell's_moment_μB": 2, "moment_on_the_guest_μB": 1.57, "highest_filled_orbital": {"eV": 0.22, "percent_on_the_guest": 48}, "lowest_empty_orbital": {"eV": 2.03, "percent_on_the_guest": 32}}}}, "DD-RSH-CAM": {"moments_and_shares": "Hirshfeld's and Voronoi's, in our DFT code", "nearest_atoms_of_the_replaced_atom_Å": {"As": [2.48, 2.48, 2.48, 2.48]}, "by_charge": {"+2": {"nearest_atoms_Å": {"As": [2.48, 2.48, 2.49, 2.49]}, "guest_off_its_site_Å": 0.01, "largest_move_of_a_host_atom_Å": 0.08, "the_cell's_moment_μB": 0, "highest_filled_orbital": {"eV": -0.63, "percent_on_the_guest": 1}, "lowest_empty_orbital": {"eV": 1.02, "percent_on_the_guest": 49}}, "+1": {"no_atom_moved_in_this_functional": true, "nearest_atoms_Å": {"As": [2.53, 2.53, 2.53, 2.53]}, "guest_off_its_site_Å": 0.01, "largest_move_of_a_host_atom_Å": 0.07, "the_cell's_moment_μB": 1, "moment_on_the_guest_μB": 0.87, "highest_filled_orbital": {"eV": -0.14, "percent_on_the_guest": 39}, "lowest_empty_orbital": {"eV": 1.12, "percent_on_the_guest": 52}}, "0": {"no_atom_moved_in_this_functional": true, "nearest_atoms_Å": {"As": [2.56, 2.56, 2.56, 2.56]}, "guest_off_its_site_Å": 0.01, "largest_move_of_a_host_atom_Å": 0.09, "the_cell's_moment_μB": 2, "moment_on_the_guest_μB": 1.59, "highest_filled_orbital": {"eV": 0.11, "percent_on_the_guest": 45}, "lowest_empty_orbital": {"eV": 2.1, "percent_on_the_guest": 31}}}}}, "structure": {"host": {"relaxed_in": "r²SCAN+rVV10", "relaxed_by": "our DFT code", "cell": {"a": 5.973}, "sites": [["In", "3c", 0, 0.5, 0.5], ["Al", "1a", 0, 0, 0], ["As", "4e", 0.2392, 0.2392, 0.2392]], "starting_structure": "an ordered model of a disordered alloy, made by putting other elements into a structure from the Materials Project or the Crystallography Open Database and relaxing it with the learned potential PET-OMat"}, "defect_in_r²SCAN+rVV10": {"supercell_vectors_Å": [[-5.973, -5.973, 5.973], [-5.973, 5.973, 5.973], [-5.973, 0.0, -11.945]], "the_16_nearest_atoms_from_the_guest_by_charge_Å": {"+2": [["As", -1.41, -1.45, 1.42], ["As", 1.42, -1.44, -1.43], ["As", -1.43, 1.42, -1.45], ["As", 1.44, 1.43, 1.44], ["In", -3.01, 0.02, 3.01], ["In", -3.03, 2.99, 0.01], ["In", 3.03, 3.0, -0.03], ["In", -0.02, 3.01, 3.02], ["In", 0.02, 3.01, -3.03], ["In", 3.03, -0.04, 3.01], ["In", 3.02, -3.03, 0.03], ["In", 0.06, -3.03, 3.02], ["In", -3.02, -3.04, -0.04], ["In", -0.05, -3.03, -3.03], ["In", 3.03, 0.01, -3.03], ["In", -3.04, -0.04, -3.02]], "+1": [["As", 1.44, -1.49, -1.45], ["As", -1.43, -1.51, 1.44], ["As", 1.46, 1.47, 1.45], ["As", -1.45, 1.47, -1.47], ["In", -3.0, 0.0, 3.0], ["In", 3.02, -0.03, 3.0], ["In", -3.02, 3.0, 0.0], ["In", 3.01, 0.0, -3.01], ["In", 0.0, 3.02, 3.02], ["In", -3.01, -0.04, -3.02], ["In", 3.04, 3.01, -0.02], ["In", 0.02, 3.01, -3.03], ["In", -3.01, -3.04, -0.03], ["In", 0.04, -3.04, 3.01], ["In", 3.02, -3.04, 0.01], ["In", -0.03, -3.03, -3.03]], "0": [["As", 1.48, 1.48, 1.47], ["As", -1.47, 1.48, -1.49], ["As", 1.48, -1.48, -1.48], ["As", -1.47, -1.49, 1.47], ["In", -3.0, -0.01, 3.0], ["In", -3.01, 3.01, -0.01], ["In", 0.01, 3.02, 3.0], ["In", 3.02, -0.01, 3.0], ["In", 0.01, -3.02, 3.01], ["In", -3.01, -0.01, -3.02], ["In", 3.02, -0.01, -3.01], ["In", 3.02, 3.01, -0.01], ["In", 0.0, -3.01, -3.02], ["In", -3.0, -3.02, -0.01], ["In", 0.0, 3.02, -3.02], ["In", 3.02, -3.02, -0.01]]}}}, "notes": {"on all the methods": ["Charges from +2 to −4 were calculated, in a supercell of 48 atoms whose images lie 10.3 Å apart. There, at one mean-value k-point, away from Γ, VASP relaxed 46 defect structures with PBEsol, and then, with r²SCAN+rVV10, the best at each charge that the defect held. A relaxation stops, often at its first step in the second functional, once it is predicted to gain under 4 meV more in the first or 8 meV in the second (16 after its first step), and that gain is counted. One that runs out of steps may have up to 50 meV left. The size correction (after Kumagai and Oba) uses a static permittivity of 13.6. Of the structures in PBEsol, 12 began from random distortions, at charges of +2, +1 and 0. Where PBEsol left other forms near the best there, the lowest few were relaxed in r²SCAN+rVV10 too. Last, one in PBEsol began from the best structure of a nearby charge. That stage found no clearly lower state that is counted.", "Only the nearest neighbours are listed, so longer bonds may be left out.", "Every value leaves out spin–orbit coupling, which in r²SCAN+rVV10 narrows the host's gap by 0.10 eV (14%).", "The host was relaxed with its symmetry kept. On a coarser k-mesh that both codes took, VASP's gap with the supercell's PAW files differs from our DFT code's in HSE06 by −0.013 eV (−1.3%), and in DD-RSH-CAM by −0.074 eV (−6.4%). The conduction-band bottom is set by our DFT code's gap, so depths below it from VASP's cells would change by as much against VASP's own.", "DD-RSH-CAM's share of exact exchange comes from the electronic permittivity in r²SCAN, and wasn't made self-consistent. Fitted to the screening in the random-phase approximation on r²SCAN's bands, its inverse range is 1.17 Å⁻¹.", "The search can still miss a lower structure. In 91 settled defects of a random sample, twelve further random starting structures at each charge that they held lowered the least energy at some Fermi level by over 0.1 eV in 11, in r²SCAN's first supercell. The median of those falls was 0.4 eV (17% of the gap), and the largest 1.9 eV. Counting unstable charges too, 27 of 424 states fell by over 0.1 eV. This record's values include no such further random structures.", "To scale any error here, 0.1 eV is 9.6% of this crystal's gap in HSE06. The tests and other runs of ours that the methods' notes cite mostly used earlier builds of the programs."], "on r²SCAN+rVV10": ["Aligned by the mean electrostatic potential, HSE06's valence-band top lies 0.17 eV below r²SCAN+rVV10's, and its conduction-band bottom 0.13 eV above r²SCAN+rVV10's, whose gap is 0.74 eV with the supercell's settings. Unless it is said below, a deep level stays put while those edges move, so its depth changes by that edge's shift.", "With r²SCAN+rVV10, VASP also relaxed the states that are stable or nearly so in a larger supercell, of 96 atoms whose images lie 14.6 Å apart, and corrected them likewise. That changed their energies by −0.21 eV at +2, −0.13 eV at +1 and −0.12 eV at 0. In that cell they and the perfect crystal were last relaxed with four k-points in place of one, which by itself changed their energies by up to 0.07 eV. The results include those changes, while the structures and the relaxation that follows a capture are the first cell's. Any other charge takes the change of the nearest one that was repeated. Counting from the valence-band top, the first cell alone gave (+2/+1) at 0.21 eV; (+1/0) at 0.57 eV. A still larger cell might move the formation energy by up to as much again, either way.", "At a charge of +2, it has 4 As at 2.48 Å, where Al had 4 As at 2.47 Å. At a charge of +1, with one unpaired electron and 79% of the atoms' spin on one Nb, it has 4 As at 2.53 Å, where Al had 4 As at 2.47 Å. At a charge of 0, with two unpaired electrons and 80% of the atoms' spin on one Nb, it has 4 As at 2.56 Å, where Al had 4 As at 2.47 Å.", "These energies put the crystal 8 meV per atom above its competing phases of other formulas, which is within the functional's error, so it is taken as level with them, which narrows the chemical potentials' range or fixes them.", "At a charge of 0 the defect can capture a hole from the valence-band top, which frees 0.57 eV. The atoms then move, by 1.3 amu^½ Å in mass-weighted distance, and give 0.12 eV to phonons, so the emission peaks at 0.45 eV. Of that relaxation, 0.04 eV is the correction for the cell's size, mostly for the ions' polarisation beyond it. The motion and its forces are only those within the cell. They relax too little within the cell for the phonons' energy to be told from noise, but by a classical estimate the band is 0.18 eV wide at half its height at 300 K. As it came, that energy is 25 meV, for a Huang–Rhys factor of 4.7, which is only for information. The two states' parabolas cross 0.43 eV up, which is the classical barrier to capture without light. Any error in HSE06's gap passes into these energies. This isn't the light of a transition within Nb's own d or f shells, which wasn't calculated. With so little relaxation the barrier can't be told from noise either. In our tests of an earlier version of this method in GaN, emission peaks were 0.15 to 0.9 eV too low, or 4 to 26% of its gap.", "Where Nb has a partly filled d or f shell, its levels are less sure, since r²SCAN misplaces such a shell. That near the valence-band top, and at so high a charge, (+2/+1) may not lie in the gap at all, given the error of the correction for the cell's size.", "With the Fermi level at the valence-band top, the formation energy is 6.31 eV at a charge of −2, 8.56 eV at −3 and 10.82 eV at −4. By these runs those charges are never stable, and in a larger cell the defect may not keep them.", "The chemical potentials rest on energies at 0 K in r²SCAN+rVV10, by our DFT code, of the elements, the host and any competing phases, each relaxed within its symmetry and searched for lower magnetic states in small cells. Those phases were picked from lists of known and predicted crystals by earlier calculations and learned potentials' estimates, so one may have been missed. Unmeasured cells that seem to be only the host with a little of the guest weren't counted.", "The formation energy depends only on the difference between the two chemical potentials, and other pairs may give the same."], "on HSE06": ["Our DFT code then relaxed the perfect cell and seven of the defect's structures in HSE06, on the same lattice but without dispersion forces. The perfect cell's atoms hardly moved. The valence-band top and the gap of 1.04 eV are HSE06's by our DFT code for the crystal's own cell, whose atoms were relaxed likewise, but on a k-mesh and with its symmetry kept. That hardly changed the gap.", "At each structure's end our DFT code searched for a lower electronic state, with the net spin free. The atoms were held in that search, so it can miss a state that is lower only once they have moved. For the states that count it found none more than 0.03 eV lower.", "With r²SCAN+rVV10, VASP also relaxed the states that are stable or nearly so in a larger supercell, of 96 atoms whose images lie 14.6 Å apart, and corrected them likewise. That changed their energies by −0.21 eV at +2, −0.13 eV at +1 and −0.12 eV at 0. In that cell they and the perfect crystal were last relaxed with four k-points in place of one, which by itself changed their energies by up to 0.07 eV. HSE06 wasn't run in that cell, and its energies at those charges are given the same changes. Any other charge takes the change of the nearest one that was repeated.", "As the Fermi level rises through the gap, the defect's charge goes from +2 to +1, then 0. (+2/+1) lies 0.19 eV above the valence-band top and 0.85 eV below the conduction-band bottom. (+1/0) lies 0.50 eV above the valence-band top and 0.53 eV below the conduction-band bottom. No negative state was found to be stable in the gap.", "Counting from the valence-band top, the study from r²SCAN+rVV10's energies, in the same gap, has (+2/+1) at 0.30 eV; (+1/0) at 0.57 eV.", "At a charge of +2, it has 4 As at 2.49 Å, where Al had 4 As at 2.47 Å. At a charge of +1, with one unpaired electron and 83% of the atoms' spin on one Nb, it has 4 As at 2.53 Å, where Al had 4 As at 2.47 Å. At a charge of 0, with two unpaired electrons and 79% of the atoms' spin on one Nb, it has 4 As at 2.56 Å, where Al had 4 As at 2.47 Å.", "The defect's own relaxation in HSE06 gained 0.01 eV at +2, 0.00 eV at +1, 0.00 eV at 0, 0.01 eV at −1, 0.01 eV at −2, 0.02 eV at −3 and 0.02 eV at −4.", "At a charge of +1 the defect can capture an electron from the conduction-band bottom, which frees 0.53 eV. The atoms then move, by 1.3 amu^½ Å in mass-weighted distance, and give 0.12 eV to phonons, so the emission peaks at 0.42 eV. Of that relaxation, 0.03 eV is the correction for the cell's size, mostly for the ions' polarisation beyond it. The motion and its forces are only those within the cell. By the forces that set off that motion, the phonons' mean energy is 25 meV, and so the Huang–Rhys factor is 4.7. That makes the band 0.13 eV wide at half its height in the cold, and 0.19 eV at 300 K. The two states' parabolas cross 0.37 eV up, which is the classical barrier to capture without light. Any error in HSE06's gap passes into these energies. Stiff modes rule the phonons' mean energy, so the Huang–Rhys factor is a lower bound. This isn't the light of a transition within Nb's own d or f shells, which wasn't calculated. This hybrid's light, as it's calculated here, wasn't checked against measurement.", "Where Nb has a partly filled d or f shell, its levels are less sure, since its starting structures and spins come from semilocal functionals, and a hybrid too can misplace such a shell. That near the valence-band top, and at so high a charge, (+2/+1) may not lie in the gap at all, given the error of the correction for the cell's size."], "on DD-RSH-CAM": ["Our DFT code then relaxed the perfect cell and seven of the defect's structures in DD-RSH-CAM, on the same lattice but without dispersion forces. The perfect cell's atoms hardly moved. The valence-band top and the gap of 1.15 eV are DD-RSH-CAM's by our DFT code for the crystal's own cell, whose atoms were relaxed likewise, but on a k-mesh and with its symmetry kept. That hardly changed the gap. DD-RSH-CAM's share of exact exchange falls from 100% at short range to 9% at long range, which is the inverse of the crystal's electronic permittivity, and is half way between at 0.4 Å.", "At each structure's end our DFT code searched for a lower electronic state, with the net spin free. The atoms were held in that search, so it can miss a state that is lower only once they have moved. For the states that count it found none more than 0.03 eV lower.", "With r²SCAN+rVV10, VASP also relaxed the states that are stable or nearly so in a larger supercell, of 96 atoms whose images lie 14.6 Å apart, and corrected them likewise. That changed their energies by −0.21 eV at +2, −0.13 eV at +1 and −0.12 eV at 0. In that cell they and the perfect crystal were last relaxed with four k-points in place of one, which by itself changed their energies by up to 0.07 eV. DD-RSH-CAM wasn't run in that cell, and its energies at those charges are given the same changes. Any other charge takes the change of the nearest one that was repeated.", "As the Fermi level rises through the gap, the defect's charge goes from +2 to +1, then 0. (+2/+1) lies 0.20 eV above the valence-band top and 0.96 eV below the conduction-band bottom. (+1/0) lies 0.49 eV above the valence-band top and 0.67 eV below the conduction-band bottom. No negative state was found to be stable in the gap.", "Counting from the valence-band top, the study from r²SCAN+rVV10's energies, in HSE06's gap of 1.0 eV, has (+2/+1) at 0.30 eV; (+1/0) at 0.57 eV. That puts (+2/+1) 0.74 eV and (+1/0) 0.47 eV below HSE06's conduction-band bottom.", "At a charge of +2, it has 4 As at 2.48 Å, where Al had 4 As at 2.47 Å. At a charge of +1, with one unpaired electron and 85% of the atoms' spin on one Nb, it has 4 As at 2.53 Å, where Al had 4 As at 2.47 Å. At a charge of 0, with two unpaired electrons and 80% of the atoms' spin on one Nb, it has 4 As at 2.56 Å, where Al had 4 As at 2.47 Å.", "The defect's own relaxation in DD-RSH-CAM gained 0.00 eV at +2, 0.00 eV at +1, 0.00 eV at 0, 0.01 eV at −1, 0.00 eV at −2, 0.01 eV at −3 and 0.02 eV at −4.", "At a charge of +1 the defect can capture an electron from the conduction-band bottom, which frees 0.67 eV. The atoms then move, by 1.3 amu^½ Å in mass-weighted distance, and give 0.11 eV to phonons, so the emission peaks at 0.55 eV. Of that relaxation, 0.03 eV is the correction for the cell's size, mostly for the ions' polarisation beyond it. The motion and its forces are only those within the cell. By the forces that set off that motion, the phonons' mean energy is 25 meV, and so the Huang–Rhys factor is 4.6. That makes the band 0.13 eV wide at half its height in the cold, and 0.19 eV at 300 K. The two states' parabolas cross 0.67 eV up, which is the classical barrier to capture without light. Any error in DD-RSH-CAM's gap passes into these energies. Stiff modes rule the phonons' mean energy, so the Huang–Rhys factor is a lower bound. This isn't the light of a transition within Nb's own d or f shells, which wasn't calculated. This hybrid's light, as it's calculated here, wasn't checked against measurement.", "Where Nb has a partly filled d or f shell, its levels are less sure, since its starting structures and spins come from semilocal functionals, and a hybrid too can misplace such a shell. That near the valence-band top, and at so high a charge, (+2/+1) may not lie in the gap at all, given the error of the correction for the cell's size."]}, "run_times": ["HSE06 single point, with a search for lower states, in our DFT code, 2 runs (48 atoms): 138 to 544 s each on 8 vCPUs (AMD EPYC, Intel Xeon).", "HSE06 relaxation, with a search for lower states, in our DFT code, 8 runs (48 atoms): 60 to 1,348 s each on 8 vCPUs (AMD EPYC, Intel Xeon).", "HSE06 band edges of the host in our DFT code (8 atoms): 7 s on 16 vCPUs (AMD EPYC).", "HSE06 relaxation of the host's own cell in our DFT code (8 atoms): 22 s on 8 vCPUs (Intel Xeon).", "HSE06 band edges of the host in our DFT code (8 atoms): 18 s on 8 vCPUs (AMD EPYC).", "DD-RSH-CAM single point, with a search for lower states, in our DFT code, 2 runs (48 atoms): 179 to 363 s each on 8 vCPUs (AMD EPYC).", "DD-RSH-CAM relaxation, with a search for lower states, in our DFT code, 8 runs (48 atoms): 82 to 1,577 s each on 8 vCPUs (AMD EPYC, Intel Xeon).", "DD-RSH-CAM band edges of the host in our DFT code (8 atoms): 8 s on 16 vCPUs (AMD EPYC).", "DD-RSH-CAM relaxation of the host's own cell in our DFT code (8 atoms): 57 s on 8 vCPUs (Intel Xeon).", "DD-RSH-CAM band edges of the host in our DFT code (8 atoms): 63 s on 8 vCPUs (Intel Xeon).", "HSE06 single point of a reference in our DFT code, 2 runs (1 atoms): 11 to 20 s each on 8 vCPUs (AMD EPYC).", "r²SCAN+rVV10 single point, with a search for lower states, in our DFT code, 4 runs (48 atoms): 31 to 105 s each on 8 vCPUs (AMD EPYC, Intel Xeon).", "r²SCAN+rVV10 single point of a reference in our DFT code, 2 runs (1 atoms): 4 s each on 8 vCPUs (AMD EPYC).", "G₀W₀ of the host in our DFT code (8 atoms): 101 s on 16 vCPUs (Intel Xeon).", "G₀W₀ of a doped supercell in our DFT code (48 atoms): 68 s on 16 vCPUs (AMD EPYC)."]}